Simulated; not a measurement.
{"formula": "TiMn3Pt12", "space_group": "P4/mmm", "property": "relaxed structure and formation energy", "method": {"name": "r²SCAN", "program": "our DFT code", "known_error": "On magnetic metals in our tests, it missed measured formation enthalpies by 0.08 eV per atom and volumes by 2% on average. Its competing phases and elements may have used any of our builds. Put on one zero, their energies agreed within 0.13 meV per atom in nine of ten, but about one magnetic run in fifty ended in another state."}, "notes": ["A learned potential took the relaxation's first steps, and DFT finished it. No distortion of lower symmetry was looked for, except any that an order of spins or orbitals brings, so the crystal may be unstable against one.", "The values with spin–orbit coupling rest on a further run, with no atom moved and the spins started along c. All the others leave it out. In our tests on six compounds, our DFT code and VASP differed by 0.01 eV per atom on average in the coupling's effect on the formation energy.", "The hull is built from a list of measured and predicted phases of these elements, in the same method. Most of those were relaxed by a learned potential and then loosely by DFT, which in a few left the potential's cell as it was.", "In our tests the cohesive energies of 22 transition metals missed by 0.4 eV per atom on average, and a compound carries its elements' errors in proportion.", "The states at the Fermi level are averaged over about 0.1 eV.", "A label such as Mn1 counts that element's sites, in the structure's order.", "The formation energy is relative to ω-Ti (lower in r²SCAN than its usual form), antiferromagnetic δ-Mn (lower in r²SCAN than its usual form) and fcc Pt.", "Our list of phases has no other structure of this formula, so none was compared.", "r²SCAN can give a metal moments that are too large, or that the real one lacks, and can choose the wrong order."], "structure": {"cell": {"a": 3.914, "c": 15.642}, "sites": [["Ti", "1a", 0, 0, 0], ["Mn", "1b", 0, 0, 0.5], ["Mn", "2g", 0, 0, 0.252], ["Pt", "1c", 0.5, 0.5, 0], ["Pt", "1d", 0.5, 0.5, 0.5], ["Pt", "2h", 0.5, 0.5, 0.2493], ["Pt", "4i", 0, 0.5, 0.1231], ["Pt", "4i", 0, 0.5, 0.3752]], "relaxed_in": "r²SCAN", "before_relaxation": {"source": "a calculated one from the Alexandria database", "space_group": "P4/mmm", "cell": {"a": 3.935, "c": 15.739}, "sites": [["Ti", "1a", 0, 0, 0], ["Mn", "1b", 0, 0, 0.5], ["Mn", "2g", 0, 0, 0.2517], ["Pt", "1c", 0.5, 0.5, 0], ["Pt", "1d", 0.5, 0.5, 0.5], ["Pt", "2h", 0.5, 0.5, 0.2495], ["Pt", "4i", 0, 0.5, 0.1235], ["Pt", "4i", 0, 0.5, 0.3752]]}}, "values": {"formation_energy_eV_per_atom": -0.629, "energy_above_hull_meV_per_atom": 3, "cohesive_energy_eV_per_atom": 5.79, "band_gap_eV": 0.0, "states_at_fermi_level_per_eV_per_atom": 0.72, "unenhanced_sommerfeld_coefficient_mJ_per_K2_per_mol_of_atoms": 1.7, "density_g_per_cm3": 17.7, "volume_Å3_per_atom": 14.97, "magnetic_order": "ferromagnetic", "kind_of_order_is_decided_in_this_method": true, "net_moment_μB_per_formula_unit": 13.94, "formation_energy_with_spin_orbit_eV_per_atom": -0.607, "band_gap_with_spin_orbit_eV": 0.0, "states_at_fermi_level_with_spin_orbit_per_eV_per_atom": 0.73, "dimensions_of_bonding": 3, "is_polar": false, "nearest_neighbours_Å": {"Mn–Pt": 2.75, "Pt–Pt": 2.75, "Ti–Pt": 2.75}, "neighbours": {"Ti": "12 Pt (8 at 2.75 and 4 at 2.77 Å) [cuboctahedron]", "Mn1 and Mn2": "12 Pt at 2.75 to 2.81 Å [cuboctahedron]", "Pt1": "8 Pt at 2.75 Å and 4 Ti at 2.77 Å [cuboctahedron]", "Pt2, Pt3 and Pt5": "8 Pt at 2.76 to 2.78 Å and 4 Mn at 2.75 to 2.77 Å [cuboctahedron]", "Pt4": "2 Ti at 2.75 Å, 8 Pt (2 at 2.75, 4 at 2.77 and 2 at 2.78 Å) and 2 Mn at 2.81 Å [cuboctahedron]"}, "shortest_distances_of_other_pairs_Å": {"Mn–Mn": 3.88, "Ti–Ti": 3.91, "Ti–Mn": 3.94}, "lowest_mixture_of_other_formulas": [{"formula": "TiMnPt6", "space_group": "P4/mmm", "share_of_atoms": 0.5, "formation_energy_eV_per_atom": -0.748, "structure_is_from": "Alexandria"}, {"formula": "MnPt3", "space_group": "Pm-3m", "share_of_atoms": 0.5, "formation_energy_eV_per_atom": -0.515, "structure_is_from": "the Materials Project"}], "energy_above_that_mixture_meV_per_atom": 3}, "notes_on_the_results": {"notes": ["The relaxed crystal is itself among the listed phases, one from Alexandria."]}, "run_times": {"relaxation_and_ground_state": ["The learned potential PET-OMat, first guess at the structure, which DFT may not use (16 atoms): 7 s on 4 vCPUs (AMD EPYC).", "Our DFT code, r²SCAN single point, 5 runs (16 atoms, spin-polarised): from 15 s (32 k-points) to 51 s (196 k-points, light settings) on 4 vCPUs (AMD EPYC), summing to 2.6 min.", "Our DFT code, r²SCAN single point, 16 runs (spin-polarised): from 8 s (16 atoms, 256 k-points, light settings) to 1.9 min (64 atoms, 64 k-points, light settings) on 16 vCPUs (AMD EPYC), summing to 9.5 min.", "Our DFT code, r²SCAN relaxation (16 atoms, 196 k-points, spin-polarised, 4 steps): 16 s on 16 vCPUs (AMD EPYC).", "Our DFT code, r²SCAN single point with band energies (16 atoms, 1,152 k-points, bands at 111 k-points, spin-polarised): 51 s on 16 vCPUs (AMD EPYC).", "Our DFT code, r²SCAN single point with density of states (16 atoms, 98 k-points, 784-point k-mesh for the density of states, spin-polarised): 19 s on 16 vCPUs (AMD EPYC).", "Our DFT code, r²SCAN+SOC single point with density of states (16 atoms, 98 k-points, 784-point k-mesh for the density of states): 60 s on 16 vCPUs (AMD EPYC).", "Together these used 3.4 vCPU-hours."]}}